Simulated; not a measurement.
{"formula": "RbCoF3", "space_group": "Pm-3m", "property": "the electronic and static permittivities, Born charges and optical vibrations at Γ", "method": {"name": "a repeat of the dielectric response, starting from the crystal as relaxed in r²SCAN+U (U = 2.3 eV on Co)", "program": "VASP 6.6.1", "the_first_calculation_was_run_in": "r²SCAN+U, with HSE06's ε∞", "as_run": ["The repeat took the electronic permittivity from our DFT code, so it doesn't test that."], "by_quantity": ["static permittivity: r²SCAN+U, with HSE06's ε∞; with our DFT code's ε∞"], "the_first_calculation_in_general": "Perturbation theory gives the electronic permittivity and, except in most magnets, the Born charges. Where it can't take the ground state's functional, another stands in. Harmonic vibrations give the ions' part. Against measurements, r²SCAN's electronic permittivity was typically 5% off (HSE06's 2%), at worst 31% high or 66% low, and the top frequency 3%. Across 120 crystals, r²SCAN's static permittivity was typically 4% off below 20, and 21% above. Our DFT code gives the electrons' response and force constants. A repeat uses VASP. Our own scripts take slopes where runs give only forces or Berry phases, impose symmetry and sum rules, find the modes, and apply Gonze and Lee's formulas."}, "notes": ["The repeat took the electronic permittivity from our DFT code, so it doesn't test that."], "structure": {"cell": {"a": 4.123}, "sites": [["Rb", "1a", 0, 0, 0], ["Co", "1b", 0.5, 0.5, 0.5], ["F", "3c", 0, 0.5, 0.5]], "relaxed_in": "r²SCAN+U (U = 2.3 eV on Co)", "starting_structure": "a calculated one from the Materials Cloud three-dimensional crystals database, as copied in the data set Massive Atomic Diversity"}, "values": {"static_permittivity": "6.1 (with our DFT code's ε∞)", "lowest_optical_vibration_at_Γ_in_cm⁻¹": 126, "highest_vibration_at_Γ_without_the_longitudinal_shift_in_cm⁻¹": 393, "highest_vibration_at_Γ_with_the_longitudinal_shift_in_cm⁻¹": 476}, "notes_on_the_results": {"notes": ["VASP calculated the Born charges from Berry phases, and the vibrations at Γ from displacements, in r²SCAN+U, for the crystal as our DFT code relaxed it, in its magnetic order and averaged over that order's domains.", "Born charges in e, as means over directions: Rb +1.25, Co +2.28, F −1.18 (principal values −1.72, −0.90 and −0.90).", "Optical vibrations at Γ, without the longitudinal shift, in cm⁻¹: 126* (×3), 193 (×3), 228* (×3), 393* (×3). Those marked * are infrared-active. The lowest one's kinetic energy is 57% Rb, 29% Co and 15% F, and the highest one's 86% F and 14% Co. With our DFT code's electronic permittivity, the highest frequency with the field of a long polar wave is 476 cm⁻¹.", "With our DFT code's electronic part, whose mean is 2.36, VASP's charges and vibrations give a static permittivity of 6.09. The polar vibrations' mean frequency, weighted by what each adds and taken over inverse squares, is 197 cm⁻¹."]}, "run_times": {"this_calculation": ["VASP, r²SCAN+U forces in one displaced cell for Γ phonons, 4 runs (10 atoms, 4×4×4 k-mesh, spin-polarised): 2.5 to 5.8 min each on 16 vCPUs, summing to 18 min.", "VASP, r²SCAN+U single point with Berry-phase polarisation, 5 runs (10 atoms, 4×4×4 k-mesh, spin-polarised): 2.4 to 5.4 min each on 16 vCPUs, summing to 20 min.", "Together these used 10 vCPU-hours."]}}